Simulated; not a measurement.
{"formula": "Mn3.75Zr1.25Si3", "space_group": "P6_3/mcm", "property": "random alloy", "of": {"alloy": "(Mn1-xZrx)5Si3", "x": 0.25}, "method": {"name": "r²SCAN on a special quasirandom cell of 64 atoms, at 0 K and without the entropy of mixing", "program": "The DFT code, and icet 4.0 for the arrangement", "known_error": "We have no test on such alloys, and in our tests on eight alloys of two metals, the mixing energy missed the measured or fitted one by 17 meV per atom on average, and by 48 in Cu–Au."}, "notes": ["In our tests on metals, r²SCAN made strong magnets' moments 14% too large on average, and gave moments to many that have no magnetic order, which can also shift a mixing energy.", "Zr is spread evenly over 2 kinds of site, though real atoms may prefer one."], "values": {"mixing_energy_meV_per_atom": 107.8, "interaction_parameter_eV_per_shared_site": 0.92, "formation_energy_eV_per_atom": -0.393, "net_spin_moment_μB_per_atom": 1.38, "mean_sizes_of_spin_moments_in_atomic_spheres_μB": {"Mn": 3.11, "Zr": 0.15, "Si": 0.12}, "density_g_per_cm3": 5.7, "volume_Å3_per_atom": 14.71, "volume_above_vegards_law_percent": 4.1}, "structure": {"cell": {"a": 7.23, "c": 5.2}, "sites": [[{"Mn": 0.75, "Zr": 0.25}, "4d", "1/3", "2/3", 0], [{"Mn": 0.75, "Zr": 0.25}, "6g", 0.2429, 0, 0.25], ["Si", "6g", 0.6009, 0, 0.25]], "relaxed_in": "r²SCAN", "starting_structure": "one between the relaxed Mn5Si3 and Zr5Si3, both begun in the structure of Mn5Si3, which is a measured one from the Crystallography Open Database"}, "ground_state": {"method": "r²SCAN", "program": "dft", "energy_above_hull_meV_per_atom": 171}, "notes_on_the_results": {"notes": ["Among measured and predicted phases the hull is of ZrMn2Si2 (I4/mmm), Mn5Si3 (P6_3/mcm) and ZrMnSi (Pnma), and lies 63 meV per atom below the end members in this structure, from which the mixing energy is taken.", "The mixing energy takes the end members on the cell's own k-points, and would be 108.1 meV per atom with them on their usual meshes. In our tests on small cells of metals, the k-points left errors of up to 4 meV per atom in the mixing energy.", "The cell's spins were started in the ferromagnetic order that was found for Mn5Si3. No other start was tried, so a lower state may exist, and a real alloy's spins may be disordered. The mixing energy is taken from each end member's own lowest state, which for Zr5Si3 has no moments.", "Of its spins, 2 of the 2 on Zr ended against the net moment, and none had turned over.", "The structure is the supercell's average, in Mn5Si3's symmetry, and the atoms lie up to 0.61 Å from its sites. A learned potential took the relaxation's first steps, and DFT finished it.", "The formation energy is relative to antiferromagnetic δ-Mn (lower in r²SCAN than its usual form), ω-Zr (lower in r²SCAN than its usual form) and diamond Si."]}, "run_times": {"this_property": ["r²SCAN single point, 3 runs (16 atoms, spin-polarised): from 8 s (80 k-points) to 36 s (288 k-points, light settings) on 4 vCPUs, summing to 55 s.", "r²SCAN single point, 14 runs (spin-polarised): from 6 s (16 atoms, 288 k-points, light settings) to 46 s (32 atoms, 245 k-points) on 16 vCPUs (AMD EPYC), summing to 3.3 min.", "r²SCAN relaxation, 3 runs (spin-polarised): from 11 s (16 atoms, 288 k-points, 6 steps) to 48 s (32 atoms, 96 k-points, 7 steps) on 16 vCPUs (AMD EPYC), summing to 74 s.", "r²SCAN single point, 2 runs (16 atoms, 288 k-points, spin-polarised, light settings): 46 s to 2.4 min each on 16 vCPUs (AMD EPYC).", "r²SCAN single point with band energies (16 atoms, 490 k-points, bands at 120 k-points, spin-polarised): 14 s on 16 vCPUs (AMD EPYC).", "The learned potential PET-MAD, first guess at the structure, which DFT may not use (16 atoms): 13 s on 4 vCPUs (AMD EPYC).", "r²SCAN single point, 9 runs (16 atoms): from 14 s (175 k-points, light settings) to 2.2 min (175 k-points, spin-polarised, light settings) on 4 vCPUs (Intel Xeon), summing to 6.2 min.", "r²SCAN single point, 7 runs: from 9 s (16 atoms, 441 k-points) to 5.1 min (64 atoms, 120 k-points, spin-polarised) on 16 vCPUs, summing to 11 min.", "r²SCAN relaxation, 2 runs: 8 s (16 atoms, 175 k-points, 5 steps) and 9.0 min (64 atoms, 54 k-points, spin-polarised, 7 steps) on 16 vCPUs (AMD EPYC).", "r²SCAN single point with band energies (16 atoms, 175 k-points, bands at 96 k-points): 31 s on 16 vCPUs (Intel Xeon).", "The learned potential PET-OMat, relaxations of the shaken end members, with the choice of their supercell (64 atoms): 36 s on 4 vCPUs (AMD EPYC).", "icet and the learned potential PET-OMat, search for a special quasirandom structure, and its relaxation to start DFT from (64 atoms): 2.8 min on 4 vCPUs (AMD EPYC).", "Together these used 8.2 vCPU-hours.", "Its runs, timed or not, include those on its pure end members."]}}